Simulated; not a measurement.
{"formula": "MgSiO3", "space_group": "R-3", "property": "point defect", "of": {"defect": "Si on Mg's site"}, "method": {"name": "HSE06 supercell at one k-point, with the atoms held where r²SCAN left them after a search in PBEsol, and corrected for its size", "program": "VASP 6.6.1, with our DFT code for the band gap and the permittivities, and pydefect 0.10.1 for the correction"}, "notes": ["Charges from +2 to −2 were calculated, in a supercell of 80 atoms whose images lie 9.5 Å apart. There, at one mean-value k-point, away from Γ, VASP relaxed 19 defect structures with PBEsol, and then, with r²SCAN, the best at each charge that the defect held. A relaxation stops, often at its first step in the second functional, once it is predicted to gain under 4 meV more in the first or 8 meV in the second, and that gain is counted. One that runs out of steps may have up to 50 meV left. The size correction (after Kumagai and Oba) uses a static permittivity of 9.2 to 9.3 by axis.", "Only the nearest neighbours are listed, so longer bonds may be left out.", "The remaining notes are on the crystal's structure and ground state.", "The gap in r²SCAN is typically 20 to 30% too narrow, by our tests."], "caution": "Some of these results are doubtful; see the notes after them.", "values": {"host_band_gap_eV": 8.13, "stable_charges": [2, 0, -1, -2], "further_charges_may_be_stable": true, "transition_levels": [{"charges": "+2/0", "above_valence_band_eV": 5.46, "below_conduction_band_eV": 2.68}, {"charges": "0/-1", "above_valence_band_eV": 7.12, "below_conduction_band_eV": 1.01}, {"charges": "-1/-2", "above_valence_band_eV": 7.66, "below_conduction_band_eV": 0.48}]}, "structure": {"cell": {"a": 4.731, "c": 13.562}, "sites": [["Mg", "6c", 0, 0, 0.1404], ["Si", "6c", 0, 0, 0.3422], ["O", "18f", 0.0113, 0.3807, 0.9264]], "relaxed_in": "r²SCAN", "starting_structure": "a calculated one from the Materials Project"}, "ground_state": {"method": "r²SCAN", "program": "our DFT code", "energy_above_hull_meV_per_atom": 109, "magnetic_order": "none"}, "notes_on_the_results": {"notes": ["VASP then ran HSE06 on five of the defect's structures and on the perfect cell, with the atoms held. Those are the states that were stable in r²SCAN or might become so, and the hybrid hasn't tested any other charge. The valence-band top is the perfect cell's highest level, moved by r²SCAN's step from its k-point to the true top, and the gap of 8.1 eV is HSE06's by our DFT code.", "As the Fermi level rises through the gap, the defect's charge goes from +2 to 0, then −1, then −2. (+2/0) lies 5.46 eV above the valence-band top and 2.68 eV below the conduction-band bottom. It takes more than one electron at once, but there the charge +1 lies 0.08 eV higher, so near that a negative U isn't shown. (0/−1) lies 7.12 eV above the valence-band top and 1.01 eV below the conduction-band bottom. (−1/−2) lies 7.66 eV above the valence-band top and 0.48 eV below the conduction-band bottom.", "Counting from the valence-band top, the study from r²SCAN's energies, in the same gap, has (+2/+1) at 5.56 eV; (+1/0) at 5.57 eV; (0/−1) at 7.18 eV; (−1/−2) at 7.84 eV.", "At a charge of +2, it has 6 O at 1.78 to 1.97 Å, where Mg had 6 O at 1.99 to 2.17 Å. At a charge of 0, it has 3 O at 1.89 Å, where Mg had 6 O at 1.99 to 2.17 Å (of which 3 O are now 2.56 Å away), and lies 0.3 Å off the site. At a charge of −1, with one unpaired electron and 62% of the atoms' spin on one Si, it has 3 O at 2.00 Å, where Mg had 6 O at 1.99 to 2.17 Å (of which 3 O are now 2.81 Å away), and lies 0.6 Å off the site. At a charge of −2, it has 3 O at 2.04 to 2.07 Å, where Mg had 6 O at 1.99 to 2.17 Å (of which 3 O are now 2.99 Å away), and lies 0.8 Å off the site.", "HSE06 often makes so wide a gap too narrow, by a few tenths of an eV or, in the widest, by over 2 eV, so levels may lie further from one edge or both than is given, and one just inside the true gap may be missed.", "The remaining notes are on the crystal's structure and ground state.", "The crystal lies 109 meV per atom above another structure of this formula, a measured one (COD 1548551) in space group P2_1/c."], "on_the_method": {"known_error": "This sort of defect wasn't checked systematically, but donors' levels deeper than 0.1 eV were 0.3 eV from measured ones on average, and anion vacancies' 0.5 eV."}}, "run_times": {"this_property": ["Our DFT code, r²SCAN single point (10 atoms, 100 k-points): 5 s on 4 vCPUs (AMD EPYC).", "Our DFT code, HSE06 single point with band energies (10 atoms, 4×4×4 k-mesh, bands at 1 k-point): 11 s on 16 vCPUs (AMD EPYC).", "Our DFT code, r²SCAN single point with band energies (10 atoms, 6×6×6 k-mesh, bands at 4 k-points): 7 s on 4 vCPUs (AMD EPYC).", "Our DFT code, r²SCAN DFPT Γ-point phonons, permittivity and Born charges with their ground state (10 atoms, 100 k-points, further k-points of its own for the field's response): 11 s on 16 vCPUs (AMD EPYC).", "pydefect, finite-size charge corrections, 22 runs: 2 to 3 s each on 4 vCPUs (AMD EPYC), summing to 47 s.", "Its runs, timed or not, include those on the perfect crystal, and the semilocal search for the defect's structures."]}}